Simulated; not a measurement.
{"formula": "MnCrSb2O8", "space_group": "Cmmm", "property": "effective masses", "method": {"name": "r²SCAN+U without spin–orbit coupling or phonons, as the bare bands' conductivity masses, averaged over each edge's carriers at 300 K", "program": "The DFT code and BoltzTraP2 26.3.1"}, "notes": ["A carrier's mass is the harmonic mean over directions.", "The distance to the next band is the least at one k-point, among the states within 0.1 eV of the edge.", "The masses are averaged over magnetic domains.", "The moments are held in their order, which a real crystal may have lost at 300 K. Another order, even of nearly the same energy, can halve or double a heavy mass.", "These masses can depend strongly on the U, and with the same U two codes differed by a quarter in one of our tests. Real carriers in such a crystal may hop as small polarons, which are left out.", "The remaining notes are on the crystal's structure and ground state.", "In our tests on oxides, the gap in r²SCAN with a U missed measured ones by 0.5 eV on average, and was about as often too wide as too narrow.", "r²SCAN+U can choose the wrong magnetic order, or give one to a crystal that really has none."], "caution": "Some of these results are doubtful; see the notes after them.", "structure": {"cell": {"a": 6.42, "b": 6.768, "c": 6.093}, "sites": [["Mn", "2a", 0, 0, 0], ["Cr", "2d", 0, 0, 0.5], ["Sb", "4l", 0, 0.5, 0.2485], ["O", "4i", 0, 0.3117, 0], ["O", "4j", 0, 0.3068, 0.5], ["O", "8o", 0.1932, 0, 0.2486]], "relaxed_in": "r²SCAN+U (U = 1.7 eV on Mn and 1 eV on Cr)", "starting_structure": "a calculated one from the Alexandria database"}, "values": {"electron_mass_mₑ": 4.4, "electron_masses_by_direction_mₑ": {"along c": 2.2, "along b": 8.3, "along a": 8.7}, "electron_density_of_states_mass_mₑ": 5.4, "effective_density_of_conduction_states_at_300_K_per_cm3": 3.2e+20, "distance_to_the_next_conduction_band_of_its_spin_eV": 1.15, "hole_mass_mₑ": 3.3, "hole_masses_by_direction_mₑ": {"along b": 1.6, "along c": 4.0, "along a": 28}, "hole_density_of_states_mass_mₑ": 4.5, "effective_density_of_valence_states_at_300_K_per_cm3": 2.4e+20, "distance_to_the_next_valence_band_of_its_spin_eV": 0.37}, "ground_state": {"method": "r²SCAN+U", "program": "dft", "energy_above_hull_meV_per_atom": 18, "magnetic_order": "antiferromagnetic"}, "notes_on_the_results": {"notes": ["The gap of these bands, 1.33 eV, is well under HSE06's, 2.85, but HSE06 can overstate the gaps of such compounds, so either may be the nearer.", "The magnetic cell is twice as large as the crystal's primitive cell. That folds the bands, so the next band can be the same one, brought from another wavevector."], "on_the_method": {"known_error": "We have no test on magnets or on bands as narrow as its electrons' and holes', whose masses depend strongly on the functional and the U, and whose real carriers often hop as small polarons."}}, "run_times": {"this_property": ["r²SCAN+U single point with band energies, 6 runs (24 atoms, 144 k-points, spin-polarised): from 14 s (bands at 1 k-point) to 49 s (bands at 320 k-points) on 16 vCPUs (AMD EPYC), summing to 3.5 min.", "BoltzTraP2, band interpolation and Boltzmann transport (24 atoms, 6 bands, 400 irreducible k-points): 6 s on 4 vCPUs (AMD EPYC).", "Together these used 56 vCPU-minutes."]}}